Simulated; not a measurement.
{"formula": "TiOF", "space_group": "P4_12_12", "property": "relaxed structure and formation energy", "method": {"name": "r²SCAN+U (U = 1.4 eV on Ti)", "program": "dft", "known_error": "On oxides and halides with a U in our tests, it missed measured formation enthalpies by 0.03 eV per atom and volumes by 1% on average. Its competing phases and elements may have used any of our builds. Put on one zero, their energies agreed within 0.13 meV per atom in nine of ten, but about one magnetic run in fifty ended in another state."}, "notes": ["The hull is built from a list of measured and predicted phases of these elements, in the same method. Most of those were relaxed by a learned potential and then loosely by DFT, which in a few left the potential's cell as it was.", "The energies of the metals with a U, and of O₂, F₂ and Cl₂, each have a shift that is fitted to measured formation enthalpies.", "In our tests on fluorides of Cr and Co, the method favoured the metal's higher valence by about 0.2 eV per metal atom, which bears on the energy above the hull.", "The formation energy is relative to Ti's fitted energy, O₂'s fitted energy and F₂'s fitted energy.", "In our tests on six oxides and oxyhalides of Ti or V with one d electron, the gap in r²SCAN with a U was 0.1 to 0.7 eV too narrow in three, but about 0.8 too wide in the three whose measured gaps are only 0.1 to 0.2 eV.", "r²SCAN+U can choose the wrong magnetic order, or give one to a crystal that really has none.", "A U can give moments to a compound with one d electron that really has none, as it does the metal SrVO₃, and VO₂, whose ions really pair."], "caution": "Some of these results are doubtful; see the notes after them.", "values": {"formation_energy_eV_per_atom": -3.377, "energy_above_hull_meV_per_atom": 23, "band_gap_eV": 1.64, "gap_is_direct": false, "least_direct_gap_eV": 1.67, "density_g_per_cm3": 3.91, "volume_Å3_per_atom": 11.74, "magnetic_order": "ferromagnetic", "kind_of_order_is_decided_in_this_method": true, "net_moment_μB_per_formula_unit": 1.0, "dimensions_of_bonding": 3, "is_polar": false, "nearest_neighbours_Å": {"Ti–O": 1.84, "Ti–F": 2.12}, "neighbours": {"Ti": "3 O (1 at 1.84 and 2 at 2.04 Å) and 3 F (2 at 2.12 and 1 at 2.19 Å) [TiO₃F₃ octahedron, uneven bonds, angles 78 to 101°]", "O": "3 Ti (1 at 1.84 and 2 at 2.04 Å)", "F": "3 Ti (2 at 2.12 and 1 at 2.19 Å)"}, "shortest_distances_of_other_pairs_Å": {"Ti–Ti": 3.24}, "lowest_mixture_of_other_formulas": [{"formula": "Ti2O3", "space_group": "Immm", "share_of_atoms": 0.556, "formation_energy_eV_per_atom": -3.146, "structure_is_from": "OQMD"}, {"formula": "TiF3", "space_group": "C2/c", "share_of_atoms": 0.444, "formation_energy_eV_per_atom": -3.682, "structure_is_from": "the Materials Project"}], "energy_above_that_mixture_meV_per_atom": 7}, "measured": ["Measured on TiOF (rutile, P42/mnm): density 4.22 g/cm³ (X-ray density, X-ray cell)."], "structure": {"cell": {"a": 4.686, "c": 6.414}, "sites": [["Ti", "4a", 0.0357, 0.0357, 0], ["O", "4a", 0.3127, 0.3127, 0], ["F", "4a", 0.7058, 0.7058, 0]], "relaxed_in": "r²SCAN+U (U = 1.4 eV on Ti)", "before_relaxation": {"source": "a calculated one from the Open Quantum Materials Database", "space_group": "P4_12_12", "cell": {"a": 4.802, "c": 5.886}, "sites": [["Ti", "4a", 0.0278, 0.0278, 0], ["O", "4a", 0.3046, 0.3046, 0], ["F", "4a", 0.7124, 0.7124, 0]]}}, "notes_on_the_results": {"notes": ["DFT reaches this structure both by itself and after a learned potential has taken the relaxation's first steps. No distortion of lower symmetry was looked for, except any that an order of spins or orbitals brings, so the crystal may be unstable against one.", "Through its 3 O and 3 F, Ti shares edges with 2 Ti, and corners with 8 Ti (Ti–O/F–Ti 127 to 130°).", "The crystal lies 23 meV per atom above another structure of this formula, one from our own calculations in space group Pmn2_1. That structure has a formation energy of −3.400 eV per atom and 11.7 Å³ per atom, and is listed with 6 atoms in its primitive cell. On its own mesh of k-points, that structure's gap is 1.6 eV in r²SCAN+U (a full calculation may find another magnetic order, and a gap that differs by about 1 eV).", "Occupations of the d shells' natural orbitals, out of 1 for each spin, with U = 1.4 eV on Ti: Ti, majority 0.98, 0.26, 0.15, 0.14, 0.11 and minority 0.21, 0.14, 0.12, 0.09, 0.05.", "The electrons with a U may settle in several states, and this is the lowest that a search found in this cell.", "The band gap is indirect, from a point near k = (0.45, 0.02, 0.29) to a point near k = (0.45, 0, 0). At their nearest, the two edges' k-points lie 0.29 Å⁻¹ apart. Both edges of the gap belong to the majority spin. The least direct gap within one spin lies at a point near k = (0.45, 0, 0). Here k is in the reciprocal axes of the conventional cell."]}, "run_times": {"relaxation_and_ground_state": ["The learned potential PET-MAD, first guess at the structure, which DFT may not use (12 atoms): 12 s on 4 vCPUs (AMD EPYC).", "r²SCAN+U single point, 21 runs: from 7 s (12 atoms, 64 k-points, light settings) to 50 s (12 atoms, 192 k-points, spin-polarised, light settings) on 4 vCPUs (Intel Xeon), summing to 8.3 min.", "r²SCAN+U single point, 7 runs (spin-polarised): from 13 s (24 atoms, 32 k-points, light settings) to 2.9 min (48 atoms, 64 k-points) on 16 vCPUs (Intel Xeon), summing to 6.0 min.", "r²SCAN+U search for the lowest filling of the orbitals, 3 runs (12 atoms, 3×3×3 k-mesh, spin-polarised, light settings): 10 s to 7.0 min each on 4 vCPUs (Intel Xeon), summing to 10 min.", "r²SCAN+U relaxation, 5 runs (spin-polarised): from 5 s (24 atoms, 36 k-points, 2 steps) to 49 s (48 atoms, 16 k-points, 5 steps) on 16 vCPUs, summing to 82 s.", "r²SCAN+U relaxation, 3 runs (12 atoms, 64 k-points, spin-polarised): from 15 s to 31 s (both of those: 2 steps) on 4 vCPUs (Intel Xeon), summing to 74 s.", "r²SCAN+U single point with band energies (12 atoms, 256 k-points, bands at 66 k-points, spin-polarised): 21 s on 16 vCPUs (Intel Xeon).", "r²SCAN+U single point with band energies, 2 runs (12 atoms, 256 k-points, spin-polarised): 24 s (bands at 7 k-points) and 48 s (bands at 22 k-points) on 4 vCPUs (Intel Xeon).", "Together these used 3.5 vCPU-hours."]}}